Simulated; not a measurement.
{"formula": "Ba2LaNbO6", "space_group": "C2/m", "property": "vacancy", "of": {"defect": "La vacancy", "charge": 0}, "method": {"name": "r²SCAN supercell, relaxed in a fixed cell", "program": "dft", "known_error": "In 25 pure metals the vacancy's energy was 0.3 eV from the measured one on average and up to 1.1 eV off, and five vacancies other than O's in compounds with a gap were 0.2 to 1.1 eV too low; no alloy or metallic compound was checked, and of magnetic compounds only two oxides, whose O vacancies were 0.3 and 0.9 eV too high."}, "notes": ["Only the neutral defect was calculated, though in a crystal with a gap a charged one may cost less.", "The remaining notes are on the crystal's structure and ground state.", "In a wide-gap oxide of Ti, V, Nb, Ta, Mo or W, the gap in r²SCAN is typically 0 to 15% below the measured edge of absorption, by our tests."], "values": {"formation_energy_with_its_atom_put_in_its_element_eV": null, "element_as": null, "change_of_net_moment_muB": null}, "structure": {"cell": {"a": 10.529, "b": 6.092, "c": 6.171, "beta": 125.13}, "sites": [["Ba", "4i", 0.2478, 0, 0.7407], ["La", "2a", 0, 0, 0], ["Nb", "2d", 0, 0.5, 0.5], ["O", "4i", 0.2738, 0, 0.2012], ["O", "8j", 0.0402, 0.2687, 0.3152]], "relaxed_in": "r²SCAN", "starting_structure": "a measured one from the Crystallography Open Database"}, "ground_state": {"method": "r²SCAN", "program": "dft", "energy_above_hull_meV_per_atom": 0, "magnetic_order": "none"}, "notes_on_the_results": {"notes": ["Its energy isn't settled. Of the 23 atoms over 5.0 Å away, it moves 3 by more than the 0.5 Å that is allowed. The largest such move is O's 0.84 Å, so the supercell may be too small for it, or the crystal unstable. In a supercell of 60 atoms that repeats every 10.5 Å, the calculation gave 10.58 eV for the vacancy, against double hcp La (space group P6_3/mmc). The cell's net moment changed by 1.00 μB. A lone vacancy's energy in this crystal may be very different, so nothing here counts as a value. A learned potential (PET-OMat) gave DFT its first guess. Six further starting structures for DFT had a new bond between two of the vacancy's anions, or one anion moved into the empty site. One of the first kind gave the lowest form."]}, "run_times": {"this_property": ["The learned potential PET-OMat, relaxations of a supercell with a vacancy (59 atoms, 1 defect position): 52 s on 16 vCPUs (Intel Xeon).", "r²SCAN relaxation in a fixed cell, 17 runs (6 k-points): from 20 s (59 atoms, 8 steps) to 79 s (59 atoms, 15 steps) on 16 vCPUs (AMD EPYC), summing to 14 min.", "r²SCAN single point, 22 runs (59 atoms, spin-polarised): from 18 s (6 k-points) to 2.1 min (3×3×3 k-mesh) on 16 vCPUs, summing to 17 min.", "r²SCAN single point, 2 runs (10 atoms): 10 s (36 k-points) and 18 s (162 k-points) on 4 vCPUs (Intel Xeon).", "Together these used 8.3 vCPU-hours.", "Its runs, timed or not, include those on the perfect crystal, but not any shared ones behind its element's energy."]}}